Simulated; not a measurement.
{"formula": "YSbI6", "space_group": "C2", "property": "one free layer's structure and bands, and the energy to peel it off the crystal", "method": {"name": "r²SCAN+rVV10, with HSE06 for the gap that is marked so", "program": "dft", "known_error": "In our tests its exfoliation energies lay within the wide scatter of measurements for three crystals and 35% under the one measurement for a fourth, the gaps of 11 monolayers were on average a fifth narrower than tunnelling spectra give on a substrate (which itself narrows them), and the ionisation energies of three dichalcogenides were within 0.15 eV of the usual values on a substrate, so that with the narrow gaps their affinities came out 0.4 to 0.6 eV too large, while wide-gap BN's ionisation energy was 1.5 eV too small. Those tests were all without HSE06."}, "notes": ["Here k is in the reciprocal vectors of the layer's cell.", "The layer's other figures leave out spin–orbit coupling.", "The shortest contact between the crystal's layers is I–I.", "The layer was relaxed with about 14 Å of vacuum between its images, keeping its symmetry, and wasn't tested for distortions or unstable vibrations. Its cell is converged to about 0.3% by its stress, with any steps made between relaxations in fixed cells.", "The space group and the ground state are the bulk crystal's, as are the sizes of the errors in the later notes, though their warnings about the method hold for the layer too.", "The remaining notes are on the crystal's structure and ground state.", "The gap of a halide in r²SCAN+rVV10 is typically 25 to 35% too narrow, by our tests.", "With spin–orbit coupling a gap in r²SCAN+rVV10 is usually too narrow, so it needn't be nearer the real one than the gap without."], "caution": "Some of these results are doubtful; see the notes after them.", "values": {"exfoliation_energy_meV_per_Å2": 11.4, "exfoliation_energy_meV_per_atom": 69, "exfoliation_energy_from_a_better_stacking_meV_per_Å2": 11.8, "layer_band_gap_eV": 3.0, "layer_gap_is_direct": null, "layer_least_direct_gap_eV": 3.0, "layer_least_direct_gap_at": "a point 0.4 of the way from Γ to K", "layer_band_gap_hse06_eV": 3.44, "layer_band_gap_with_spin_orbit_eV": 2.62, "layer_ionisation_energy_eV": 6.48, "layer_electron_affinity_eV": 3.48, "layer_magnetic_order": "none", "layer_thickness_between_outermost_nuclei_Å": 3.5, "layer_strain_when_freed_percent": {"least": 0.3, "greatest": 0.5}, "layer_spacing_in_the_crystal_Å": 6.95, "shortest_contact_between_layers_Å": 4.24}, "structure": {"free_layer": {"layer_group_in_its_standard_setting": "p312", "cell": {"a": 7.514, "b": 7.514, "gamma": 120.0}, "columns": ["element", "x", "y", "height_Å"], "atoms": [["Y", 0.3333, 0.6667, 0.0], ["Sb", 0.0, 0.0, 0.0], ["I", 0.0097, 0.6764, -1.752], ["I", 0.3236, 0.3333, -1.752], ["I", 0.6667, 0.9903, -1.752], ["I", 0.0097, 0.3333, 1.752], ["I", 0.3236, 0.9903, 1.752], ["I", 0.6667, 0.6764, 1.752]], "relaxed_in": "r²SCAN+rVV10"}, "bulk_crystal": {"cell": {"a": 7.488, "b": 12.961, "c": 7.375, "beta": 109.59}, "sites": [["Y", "2a", 0, 0, 0], ["Sb", "2a", 0, 0.3333, 0], ["I", "4c", 0.2416, 0.1663, 0.2548], ["I", "4c", 0.2477, 0.3364, 0.7498], ["I", "4c", 0.248, 0.9967, 0.7494]], "relaxed_in": "r²SCAN+rVV10", "starting_structure": "a calculated one from the Open Quantum Materials Database"}}, "ground_state": {"method": "r²SCAN+rVV10", "program": "dft", "energy_above_hull_meV_per_atom": 3, "magnetic_order": "none"}, "notes_on_the_results": {"notes": ["By an estimate from runs of rigid layers, the crystal would gain 0.3 meV/Å² by sliding its layers to another stacking.", "The layer's gap comes out indirect, with its valence top at a point near k = (0.22, 0.03) and its conduction bottom at a point 0.5 of the way from Γ to K, but by under 0.1 eV, too little for the method to settle.", "In HSE06, by the DFT code, at the same positions and without spin–orbit coupling, the layer's gap is 3.44 eV, direct or nearly so. The crystal's gap in HSE06 is 3.01 eV.", "In the DFT code's r²SCAN+rVV10, the layer's gap is 2.62 eV with spin–orbit coupling and 3.00 eV without."]}, "run_times": {"this_property": ["r²SCAN+rVV10 single point, 9 runs (8 atoms): from 14 s to 25 s (both of those: 36 k-points) on 4 vCPUs, summing to 3.1 min.", "r²SCAN+rVV10 relaxation in a fixed cell, 4 runs (8 atoms, 9 k-points, cell with vacuum): from 23 s to 48 s (both of those: 5 steps) on 4 vCPUs, summing to 2.2 min.", "r²SCAN+rVV10 single point with band energies, 6 runs (8 atoms, 9 k-points, cell with vacuum): from 12 s (bands at 25 k-points) to 15 s (bands at 31 k-points) on 16 vCPUs, summing to 84 s.", "HSE06 single point with band energies (8 atoms, 12 k-points, bands at 3 k-points, cell with vacuum): 30 s on 32 vCPUs (AMD EPYC).", "HSE06 single point with band energies (8 atoms, 3×3×3 k-mesh, bands at 6 k-points): 15 s on 16 vCPUs (AMD EPYC).", "r²SCAN+rVV10+SOC single point with band energies, 2 runs (8 atoms, 12 k-points, cell with vacuum): 22 s (bands at 12 k-points) and 28 s (with a search for the band edges over many further k-points) on 16 vCPUs (AMD EPYC).", "Together these used 77 vCPU-minutes."]}}